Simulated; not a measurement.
{"formula": "Au2MnAl", "space_group": "Fm-3m", "property": "surface energy and work function", "of": {"face": "(1 0 0)", "termination": "half a plane of MnAl, with 2 Au at 1.59 Å beneath it as cut"}, "method": {"name": "r²SCAN on a slab", "program": "dft", "known_error": "In our r²SCAN tests on four faces of Fe and Ni, work functions were 0.25 to 1.0 eV too low, and Fe's mean surface energy matched measurement; other magnets' are untested."}, "notes": ["The slab was started in the crystal's magnetic order, and no other was tried at the face.", "The surface stress is rough: in our test on one face of a metal, it went from 0.8 to 1.9 N/m with the mesh and the thickness.", "The moments are sizes, for each element's outermost atoms, however deep those lie. Each is within a sphere whose radius is about 0.4 of its atom's shortest bond, so a change in that bond at the face changes the value by that alone.", "The cut leaves half of one plane on each side, and a face that ends in a whole plane can have very different values.", "The cut breaks 19.7 Au–Al (2.76 Å), 19.7 Au–Mn (2.76 Å), 19.7 Mn–Al (3.18 Å) and 9.9 Au–Au (3.18 Å) bonds per nm², for the two new faces together.", "The slab is bare and stoichiometric. A learned potential (PET-OMat) chose its cut and starting positions, from which r²SCAN relaxed it. A reconstruction may have been missed, and no other thickness was tried.", "The values leave out spin–orbit coupling.", "The remaining notes are on the crystal's structure and ground state.", "r²SCAN can give a metal moments that are too large, or that the real one lacks, and can choose the wrong order."], "caution": "Some of these results are doubtful; see the notes after them.", "values": {"surface_energy_J_per_m2": 1.25, "work_function_eV": 4.22, "tensile_surface_stress_averaged_over_directions_N_per_m": 1.1, "outer_atoms_move_out_from_slab_middle_A": {"Mn": -0.42, "Al": -0.28}, "moment_within_spheres_of_topmost_atoms_μB": {"Mn": 4.19}, "their_moment_within_spheres_in_the_crystal_μB": {"Mn": 4.1}}, "structure": {"cell": {"a": 6.366}, "sites": [["Au", "8c", 0.25, 0.25, 0.25], ["Mn", "4a", 0, 0, 0], ["Al", "4b", 0.5, 0.5, 0.5]], "relaxed_in": "r²SCAN", "starting_structure": "a calculated one from the Materials Project", "slab": {"atoms": 32, "thickness_A": 12.7, "surface_cell": {"a": 4.5, "b": 9.0, "gamma": 90.0}}}, "ground_state": {"method": "r²SCAN", "program": "dft", "energy_above_hull_meV_per_atom": 16, "magnetic_order": "ferromagnetic"}, "notes_on_the_results": {"notes": ["Relaxing moves Au atoms by up to 1.1 Å, so the values are of a face that has rearranged, and may no longer end as it was cut.", "Another cut of this face gives 1.39 J/m², as the mean of its two sides.", "Another cut of this face, which the learned potential puts about as low or lower, wasn't calculated to the end or failed a check."]}, "run_times": {"this_property": ["The learned potential PET-OMat, first guess at the structure, which DFT may not use (4 atoms): 9 s on 4 vCPUs (AMD EPYC).", "The learned potential PET-OMat, screening and relaxations of candidate slabs, 3 runs (at most 96 atoms): from 26 s (1 face) to 1.9 min (8 faces) on 16 vCPUs, summing to 2.9 min.", "r²SCAN relaxation in a fixed cell, 6 runs (spin-polarised, cell with vacuum): from 18 s (12 atoms, 64 k-points, 4 steps) to 3.7 min (32 atoms, 32 k-points, 5 steps) on 16 vCPUs (AMD EPYC), summing to 8.3 min.", "r²SCAN single point, 8 runs (spin-polarised): from 20 s (12 atoms, 144 k-points, cell with vacuum) to 3.0 min (32 atoms, 72 k-points, cell with vacuum) on 16 vCPUs (AMD EPYC), summing to 9.6 min.", "r²SCAN single point, 3 runs (4 atoms, spin-polarised): from 41 s (2,592 k-points) to 1.7 min (3,132 k-points) on 4 vCPUs (AMD EPYC), summing to 3.2 min.", "Together these used 5.8 vCPU-hours.", "These runs were for 6 cuts of its faces together."]}}